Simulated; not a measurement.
{"material": "amorphous Ge₁O₁.₇₁N₀.₁₉ on Si", "family": "amorphous insulators on silicon, germanium and other cubic channels", "design": {"channel": "Si", "host": "Ge", "guest": null, "share": 0.1, "nitrogen": 0.1}, "what": "one periodic stack of amorphous Ge₁O₁.₇₁N₀.₁₉ and Si(001), with two interfaces", "formula": "Ge44N10O89Si88", "method": "A stack is periodic, with two abrupt interfaces on Si(001), and has no native oxide, interlayer, hydrogen or fixed charge. The insulator has just enough extra anions to take the electrons of the faces' cut bonds. The insulator was melted and quenched between the faces by the learned potential PET-MAD, with every mass set to 25 u, under restraints that keep the channel whole, its back bonds free of anions, the anions apart and the film unpolarised. Then r²SCAN relaxed it for up to about eight steps at one k-point, with the channel's inner planes held, and lined up the two sides by the potentials at their atoms. The insulator's edges are medians over 6 cells of the glass alone, which PET-MAD quenched and r²SCAN relaxed. They are from PBE0 with 1/ε∞ of exact exchange, in one snapshot of PET-MAD's zero-point and 300 K vibrations. The channel's edges are HSE06's at r²SCAN's lattice, with the valence edge raised as spin–orbit coupling raises r²SCAN's. The code is our DFT code, but for the channel's lattice and spin–orbit shift and the glass's ε∞, which are VASP's.", "check_against_measurements": {"summary": "This method failed its check, against internal photoemission from one group on 12 channels and photoemission from seven groups on silicon. Between channels, a change in the insulator's conduction edge over the channel's valence edge was 0.68 eV off (root mean square), where 0.5 was allowed and predicting no change gives 0.70. A change of insulator was 0.69 eV off for electrons, against 0.64, and 0.87 for holes, against 0.92. Without silica, both were about twice as far off as predicting no change. Against internal photoemission, the conduction edges of insulators other than silica lay 0.5 eV too low on silicon, on average, and 0.5 eV too high on germanium. Barriers for holes were 0.7 eV too high on average, and Al₂O₃'s and HfO₂'s on silicon 0.9 to 2.3 eV too high. Nine of the alloy channels weren't compared, SiGe among them. The channel's gap, which the barrier for electrons subtracts, is unchecked, as are the density, the permittivity and the bonds.", "properties": {}}, "caveats": ["The potential feels no long-range field, and it sets where the ions near the interface end up, and so the interface's dipole. Melting eight pairs again in r²SCAN moved their mean barriers by up to 0.7 eV, and the standard errors leave that out.", "A stack has a gap if r²SCAN gives it over 0.3 eV at its one k-point. The others are averaged in, and the mean is unsound if they are the majority.", "By our own rule, a cell is partly crystallised if its cations' strongest Bragg peak is over half a perfect crystal's. Glassy ones have 0.15 to 0.4 of it, and some lie between.", "The hybrid's gaps of these glasses can miss those of real films by about 2 eV either way. Silica's is 9.9 eV against a measured 8.9 (Afanas'ev and Stesmans, 2000)."], "this_stack": {"electron_barrier_ev": null, "hole_barrier_ev": null, "r2scan_gap_at_one_k_point_ev": 0.096}, "mean_of_all_stacks": {"electron_barrier_ev": null, "hole_barrier_ev": null, "percent_with_a_gap": 40.0}, "partly_crystallised": false, "strongest_bragg_peak_of_the_cations": 0.236, "mean_atom_of_the_channel_faces": {"bonds_to_insulator_anions": 2.312, "bonds_to_insulator_cations": 0.0, "bonds_along_the_face": 0.0, "share_with_under_four_bonds": 0.0}, "largest_force_left_ev_angstrom": 0.104, "quench_ps": 14.7, "structure_from_learned_potential": {"lattice_angstrom": [[10.88, 0.0, 0.0], [0.0, 10.88, 0.0], [0.0, 0.0, 33.537]], "sites_fractional": [["Si", 0.0234, 0.9795, 0.4032], ["Si", 0.2844, 0.2966, 0.4087], ["Si", 0.9641, 0.4738, 0.4141], ["Si", 0.3168, 0.7444, 0.4231], ["Si", 0.4848, 0.9756, 0.4067], ["Si", 0.7748, 0.2464, 0.4091], ["Si", 0.4729, 0.5178, 0.4345], ["Si", 0.7012, 0.6869, 0.4054], ["Si", 0.1189, 0.38, 0.3706], ["Si", 0.3767, 0.131, 0.3692], ["Si", 0.1465, 0.8546, 0.357], ["Si", 0.3084, 0.6845, 0.3578], ["Si", 0.6473, 0.3454, 0.3609], ["Si", 0.8852, 0.1121, 0.3656], ["Si", 0.6197, 0.8595, 0.3668], ["Si", 0.8685, 0.6118, 0.367], ["Si", 0.002, 0.2504, 0.3263], ["Si", 0.2558, 0.0072, 0.3238], ["Si", 0.9926, 0.7429, 0.3245], ["Si", 0.2389, 0.5019, 0.3268], ["Si", 0.4974, 0.2456, 0.3248], ["Si", 0.7476, 0.9929, 0.3264], ["Si", 0.4912, 0.7496, 0.3243], ["Si", 0.7485, 0.4949, 0.3239], ["Si", 0.125, 0.125, 0.2839], ["Si", 0.375, 0.375, 0.2839], ["Si", 0.125, 0.625, 0.2839], ["Si", 0.375, 0.875, 0.2839], ["Si", 0.625, 0.125, 0.2839], ["Si", 0.875, 0.375, 0.2839], ["Si", 0.625, 0.625, 0.2839], ["Si", 0.875, 0.875, 0.2839], ["Si", 0.0, 0.0, 0.2433], ["Si", 0.25, 0.25, 0.2433], ["Si", 0.0, 0.5, 0.2433], ["Si", 0.25, 0.75, 0.2433], ["Si", 0.5, 0.0, 0.2433], ["Si", 0.75, 0.25, 0.2433], ["Si", 0.5, 0.5, 0.2433], ["Si", 0.75, 0.75, 0.2433], ["Si", 0.125, 0.375, 0.2028], ["Si", 0.375, 0.125, 0.2028], ["Si", 0.125, 0.875, 0.2028], ["Si", 0.375, 0.625, 0.2028], ["Si", 0.625, 0.375, 0.2028], ["Si", 0.875, 0.125, 0.2028], ["Si", 0.625, 0.875, 0.2028], ["Si", 0.875, 0.625, 0.2028], ["Si", 0.0, 0.25, 0.1622], ["Si", 0.25, 0.0, 0.1622], ["Si", 0.0, 0.75, 0.1622], ["Si", 0.25, 0.5, 0.1622], ["Si", 0.5, 0.25, 0.1622], ["Si", 0.75, 0.0, 0.1622], ["Si", 0.5, 0.75, 0.1622], ["Si", 0.75, 0.5, 0.1622], ["Si", 0.125, 0.125, 0.1217], ["Si", 0.375, 0.375, 0.1217], ["Si", 0.125, 0.625, 0.1217], ["Si", 0.375, 0.875, 0.1217], ["Si", 0.625, 0.125, 0.1217], ["Si", 0.875, 0.375, 0.1217], ["Si", 0.625, 0.625, 0.1217], ["Si", 0.875, 0.875, 0.1217], ["Si", 0.0038, 0.0017, 0.0818], ["Si", 0.2562, 0.2404, 0.0831], ["Si", 0.0207, 0.4928, 0.0768], ["Si", 0.2471, 0.7568, 0.0807], ["Si", 0.5065, 0.9932, 0.0805], ["Si", 0.7482, 0.2548, 0.0795], ["Si", 0.4989, 0.5052, 0.0815], ["Si", 0.7521, 0.7489, 0.0817], ["Si", 0.1724, 0.3523, 0.0312], ["Si", 0.3787, 0.1195, 0.0423], ["Si", 0.1267, 0.8823, 0.0387], ["Si", 0.3823, 0.642, 0.042], ["Si", 0.6214, 0.3858, 0.0391], ["Si", 0.8909, 0.1364, 0.042], ["Si", 0.6277, 0.8686, 0.0395], ["Si", 0.8873, 0.6292, 0.0427], ["Si", 0.0332, 0.2274, 0.9934], ["Si", 0.2384, 0.0233, 0.9984], ["Si", 0.9726, 0.7843, 0.0008], ["Si", 0.3219, 0.5245, 0.9875], ["Si", 0.4548, 0.2847, 0.0056], ["Si", 0.774, 0.9934, 0.0064], ["Si", 0.5243, 0.7029, 0.9891], ["Si", 0.7483, 0.5277, 0.0019], ["O", 0.8261, 0.4688, 0.9652], ["O", 0.2463, 0.2368, 0.4514], ["O", 0.7166, 0.6916, 0.8217], ["N", 0.9983, 0.5423, 0.4566], ["O", 0.7647, 0.1138, 0.7726], ["O", 0.0921, 0.323, 0.5787], ["Ge", 0.2065, 0.2014, 0.5736], ["Ge", 0.6667, 0.0682, 0.4801], ["Ge", 0.2404, 0.3717, 0.8003], ["O", 0.5931, 0.0415, 0.9137], ["O", 0.8846, 0.3971, 0.5303], ["O", 0.1127, 0.0749, 0.5864], ["O", 0.2563, 0.7378, 0.5189], ["Ge", 0.7605, 0.9677, 0.8005], ["O", 0.1135, 0.3953, 0.8326], ["O", 0.0229, 0.7305, 0.9586], ["O", 0.3779, 0.8806, 0.4221], ["Ge", 0.1951, 0.7589, 0.8629], ["O", 0.4266, 0.9182, 0.8806], ["Ge", 0.8363, 0.6325, 0.6173], ["O", 0.4968, 0.6345, 0.865], ["N", 0.4498, 0.5773, 0.9622], ["Ge", 0.021, 0.5143, 0.852], ["O", 0.8869, 0.2004, 0.5882], ["O", 0.3121, 0.9783, 0.9593], ["Ge", 0.6361, 0.7291, 0.7756], ["N", 0.3262, 0.2254, 0.6107], ["O", 0.6409, 0.4371, 0.8337], ["Ge", 0.6728, 0.5899, 0.5359], ["O", 0.6752, 0.577, 0.9061], ["O", 0.8908, 0.7805, 0.6058], ["O", 0.6026, 0.1977, 0.6002], ["O", 0.3103, 0.7325, 0.7208], ["O", 0.9793, 0.2777, 0.9508], ["O", 0.1842, 0.9199, 0.7745], ["O", 0.6531, 0.8866, 0.7711], ["Ge", 0.7427, 0.7314, 0.6967], ["O", 0.4938, 0.6594, 0.7839], ["Ge", 0.4375, 0.706, 0.5035], ["N", 0.3778, 0.4389, 0.8219], ["O", 0.8303, 0.6383, 0.5253], ["O", 0.6666, 0.3205, 0.727], ["Ge", 0.9348, 0.722, 0.7786], ["O", 0.2043, 0.9772, 0.4999], ["Ge", 0.4162, 0.1389, 0.7869], ["O", 0.5698, 0.0597, 0.523], ["Ge", 0.909, 0.2401, 0.5363], ["N", 0.6855, 0.6191, 0.595], ["O", 0.5361, 0.2581, 0.7962], ["O", 0.1305, 0.1171, 0.9825], ["Ge", 0.9704, 0.2105, 0.7748], ["O", 0.2526, 0.1917, 0.525], ["O", 0.7237, 0.8652, 0.6692], ["O", 0.7637, 0.1702, 0.5266], ["O", 0.9246, 0.8761, 0.4189], ["O", 0.4727, 0.403, 0.8972], ["Ge", 0.9341, 0.5316, 0.5038], ["O", 0.9896, 0.8082, 0.4968], ["O", 0.3816, 0.4212, 0.4108], ["Ge", 0.6369, 0.1698, 0.9393], ["Ge", 0.3996, 0.6023, 0.8221], ["O", 0.5038, 0.813, 0.9566], ["Ge", 0.2327, 0.5813, 0.5379], ["O", 0.5127, 0.2461, 0.9623], ["O", 0.0119, 0.1784, 0.5023], ["N", 0.3173, 0.3748, 0.0034], ["Ge", 0.8639, 0.3651, 0.9273], ["O", 0.9106, 0.4398, 0.883], ["O", 0.5951, 0.5712, 0.411], ["Ge", 0.8055, 0.9045, 0.6244], ["Ge", 0.1595, 0.1311, 0.4831], ["O", 0.2188, 0.5523, 0.5901], ["Ge", 0.5055, 0.3463, 0.8469], ["Ge", 0.5674, 0.5562, 0.6266], ["Ge", 0.0603, 0.9582, 0.8078], ["O", 0.7153, 0.1931, 0.4495], ["O", 0.4509, 0.0139, 0.8155], ["O", 0.7118, 0.9682, 0.5883], ["Ge", 0.3819, 0.8716, 0.9275], ["O", 0.912, 0.0074, 0.6432], ["O", 0.6897, 0.9975, 0.8456], ["Ge", 0.4137, 0.4216, 0.5139], ["O", 0.5714, 0.7625, 0.5202], ["Ge", 0.1777, 0.8234, 0.7324], ["Ge", 0.6319, 0.1947, 0.7569], ["Ge", 0.4386, 0.6521, 0.7031], ["Ge", 0.1454, 0.8353, 0.4878], ["Ge", 0.6645, 0.1015, 0.5633], ["O", 0.7351, 0.2762, 0.915], ["N", 0.9108, 0.8804, 0.797], ["O", 0.2722, 0.6979, 0.8209], ["O", 0.4663, 0.6623, 0.6516], ["Ge", 0.6597, 0.5824, 0.8541], ["O", 0.0904, 0.0574, 0.4374], ["O", 0.449, 0.4997, 0.7207], ["O", 0.5919, 0.7122, 0.7195], ["O", 0.7256, 0.1011, 0.9768], ["O", 0.9478, 0.5149, 0.6149], ["N", 0.0928, 0.633, 0.8811], ["Ge", 0.1224, 0.0821, 0.6982], ["O", 0.4923, 0.1982, 0.8671], ["O", 0.794, 0.6972, 0.7482], ["Ge", 0.1102, 0.4481, 0.7096], ["O", 0.4734, 0.3031, 0.5408], ["O", 0.1808, 0.7669, 0.4422], ["O", 0.0615, 0.5649, 0.5389], ["O", 0.1928, 0.5396, 0.9624], ["O", 0.0116, 0.1082, 0.8162], ["O", 0.2543, 0.4469, 0.5075], ["N", 0.2657, 0.7588, 0.9129], ["O", 0.4658, 0.2843, 0.6724], ["O", 0.7519, 0.7241, 0.4502], ["O", 0.785, 0.9596, 0.4859], ["O", 0.8682, 0.3576, 0.4201], ["O", 0.1196, 0.8959, 0.8524], ["Ge", 0.4718, 0.29, 0.5935], ["O", 0.4992, 0.1131, 0.741], ["O", 0.5544, 0.0156, 0.4465], ["Ge", 0.5327, 0.036, 0.8633], ["O", 0.2686, 0.1515, 0.7002], ["O", 0.0245, 0.0974, 0.7384], ["Ge", 0.5148, 0.5423, 0.9154], ["O", 0.067, 0.1815, 0.6596], ["N", 0.4012, 0.6488, 0.4536], ["O", 0.2044, 0.4272, 0.7535], ["O", 0.0549, 0.7197, 0.7429], ["O", 0.411, 0.5781, 0.538], ["O", 0.147, 0.9216, 0.6917], ["Ge", 0.5515, 0.3932, 0.6981], ["Ge", 0.3051, 0.2652, 0.6644], ["O", 0.2203, 0.3998, 0.6716], ["O", 0.8718, 0.8906, 0.9884], ["O", 0.5121, 0.4363, 0.4733], ["O", 0.8337, 0.6316, 0.6709], ["Ge", 0.0738, 0.4798, 0.5866], ["O", 0.2745, 0.2113, 0.7947], ["O", 0.6639, 0.6452, 0.9873], ["Ge", 0.9921, 0.1206, 0.6177], ["Ge", 0.8608, 0.836, 0.4651], ["Ge", 0.1416, 0.6606, 0.9325], ["O", 0.6429, 0.4797, 0.6663], ["O", 0.9535, 0.5938, 0.8101], ["O", 0.4729, 0.4463, 0.6054]]}, "structure_after_r2scan": {"lattice_angstrom": [[10.88, 0.0, 0.0], [0.0, 10.88, 0.0], [0.0, 0.0, 33.537]], "sites_fractional": [["Si", 0.0262, 0.9738, 0.4017], ["Si", 0.286, 0.2883, 0.4075], ["Si", 0.9672, 0.4723, 0.4125], ["Si", 0.3207, 0.7388, 0.4226], ["Si", 0.4852, 0.9723, 0.4063], ["Si", 0.7816, 0.2426, 0.4081], ["Si", 0.4743, 0.5106, 0.4334], ["Si", 0.7016, 0.6832, 0.4046], ["Si", 0.1222, 0.3783, 0.3709], ["Si", 0.3769, 0.1246, 0.3687], ["Si", 0.1474, 0.8522, 0.3566], ["Si", 0.3108, 0.6822, 0.3574], ["Si", 0.6488, 0.342, 0.3601], ["Si", 0.8897, 0.1078, 0.3646], ["Si", 0.6203, 0.8571, 0.3672], ["Si", 0.8699, 0.6103, 0.367], ["Si", 0.0033, 0.2506, 0.3261], ["Si", 0.2544, 0.0055, 0.3232], ["Si", 0.9918, 0.7422, 0.3241], ["Si", 0.2403, 0.5003, 0.3264], ["Si", 0.4956, 0.2442, 0.325], ["Si", 0.7476, 0.9918, 0.3263], ["Si", 0.4923, 0.7489, 0.3241], ["Si", 0.7479, 0.4957, 0.324], ["Si", 0.125, 0.125, 0.2839], ["Si", 0.375, 0.375, 0.2839], ["Si", 0.125, 0.625, 0.2839], ["Si", 0.375, 0.875, 0.2839], ["Si", 0.625, 0.125, 0.2839], ["Si", 0.875, 0.375, 0.2839], ["Si", 0.625, 0.625, 0.2839], ["Si", 0.875, 0.875, 0.2839], ["Si", 0.0, 0.0, 0.2433], ["Si", 0.25, 0.25, 0.2433], ["Si", 0.0, 0.5, 0.2433], ["Si", 0.25, 0.75, 0.2433], ["Si", 0.5, 0.0, 0.2433], ["Si", 0.75, 0.25, 0.2433], ["Si", 0.5, 0.5, 0.2433], ["Si", 0.75, 0.75, 0.2433], ["Si", 0.125, 0.375, 0.2028], ["Si", 0.375, 0.125, 0.2028], ["Si", 0.125, 0.875, 0.2028], ["Si", 0.375, 0.625, 0.2028], ["Si", 0.625, 0.375, 0.2028], ["Si", 0.875, 0.125, 0.2028], ["Si", 0.625, 0.875, 0.2028], ["Si", 0.875, 0.625, 0.2028], ["Si", 0.0, 0.25, 0.1622], ["Si", 0.25, 0.0, 0.1622], ["Si", 0.0, 0.75, 0.1622], ["Si", 0.25, 0.5, 0.1622], ["Si", 0.5, 0.25, 0.1622], ["Si", 0.75, 0.0, 0.1622], ["Si", 0.5, 0.75, 0.1622], ["Si", 0.75, 0.5, 0.1622], ["Si", 0.125, 0.125, 0.1217], ["Si", 0.375, 0.375, 0.1217], ["Si", 0.125, 0.625, 0.1217], ["Si", 0.375, 0.875, 0.1217], ["Si", 0.625, 0.125, 0.1217], ["Si", 0.875, 0.375, 0.1217], ["Si", 0.625, 0.625, 0.1217], ["Si", 0.875, 0.875, 0.1217], ["Si", 0.0024, 0.002, 0.0819], ["Si", 0.2544, 0.2399, 0.0834], ["Si", 0.0196, 0.4931, 0.0767], ["Si", 0.2448, 0.7571, 0.0811], ["Si", 0.5062, 0.9918, 0.0805], ["Si", 0.7466, 0.2554, 0.0798], ["Si", 0.4975, 0.5055, 0.0815], ["Si", 0.7508, 0.7493, 0.0816], ["Si", 0.1623, 0.3518, 0.0328], ["Si", 0.3738, 0.1145, 0.0428], ["Si", 0.1212, 0.8783, 0.0385], ["Si", 0.3778, 0.6411, 0.0428], ["Si", 0.6165, 0.3826, 0.0388], ["Si", 0.8859, 0.135, 0.0426], ["Si", 0.6242, 0.8654, 0.0385], ["Si", 0.8829, 0.6267, 0.0424], ["Si", 0.027, 0.225, 0.995], ["Si", 0.2304, 0.021, 0.9993], ["Si", 0.9647, 0.7823, 0.0007], ["Si", 0.3142, 0.5219, 0.9894], ["Si", 0.4459, 0.2815, 0.007], ["Si", 0.7701, 0.9919, 0.0075], ["Si", 0.5206, 0.708, 0.9925], ["Si", 0.7413, 0.5263, 0.0023], ["O", 0.8194, 0.4703, 0.9647], ["O", 0.2508, 0.2309, 0.4511], ["O", 0.7016, 0.6762, 0.8204], ["N", 0.997, 0.5383, 0.4562], ["O", 0.7508, 0.0976, 0.7713], ["O", 0.0886, 0.3068, 0.5784], ["Ge", 0.2031, 0.1852, 0.5722], ["Ge", 0.6694, 0.0654, 0.4787], ["Ge", 0.2258, 0.3586, 0.8001], ["O", 0.5796, 0.0447, 0.9127], ["O", 0.8835, 0.383, 0.5288], ["O", 0.1102, 0.0577, 0.5846], ["O", 0.2538, 0.7251, 0.5185], ["Ge", 0.7432, 0.9533, 0.8005], ["O", 0.0964, 0.3828, 0.8312], ["O", 0.0097, 0.7278, 0.9576], ["O", 0.3836, 0.8747, 0.4244], ["Ge", 0.1836, 0.7475, 0.8635], ["O", 0.4127, 0.9103, 0.8817], ["Ge", 0.8314, 0.6129, 0.6172], ["O", 0.4818, 0.6253, 0.8638], ["N", 0.4409, 0.5742, 0.9636], ["Ge", 0.0093, 0.5025, 0.8534], ["O", 0.8833, 0.182, 0.5857], ["O", 0.3009, 0.9754, 0.9593], ["Ge", 0.6208, 0.7145, 0.7748], ["N", 0.3228, 0.2086, 0.6093], ["O", 0.6243, 0.4252, 0.8334], ["Ge", 0.6697, 0.578, 0.5362], ["O", 0.6616, 0.5678, 0.9057], ["O", 0.8845, 0.7611, 0.6057], ["O", 0.5992, 0.182, 0.5985], ["O", 0.2942, 0.7149, 0.7183], ["O", 0.9693, 0.2728, 0.9521], ["O", 0.1686, 0.908, 0.7729], ["O", 0.6376, 0.8719, 0.7705], ["Ge", 0.733, 0.7137, 0.6964], ["O", 0.4759, 0.6484, 0.7821], ["Ge", 0.4365, 0.692, 0.5038], ["N", 0.3621, 0.4283, 0.8212], ["O", 0.8286, 0.6221, 0.5271], ["O", 0.6543, 0.3046, 0.7271], ["Ge", 0.9194, 0.7085, 0.7795], ["O", 0.2047, 0.9674, 0.499], ["Ge", 0.4032, 0.1272, 0.7887], ["O", 0.5703, 0.044, 0.5214], ["Ge", 0.9071, 0.226, 0.534], ["N", 0.6808, 0.596, 0.595], ["O", 0.5248, 0.2454, 0.7963], ["O", 0.1229, 0.1146, 0.9831], ["Ge", 0.955, 0.1948, 0.7735], ["O", 0.2515, 0.181, 0.5239], ["O", 0.7198, 0.8486, 0.6688], ["O", 0.7596, 0.1581, 0.5253], ["O", 0.9263, 0.8726, 0.4186], ["O", 0.4595, 0.3959, 0.897], ["Ge", 0.9308, 0.5203, 0.5025], ["O", 0.9889, 0.8014, 0.4964], ["O", 0.3863, 0.4113, 0.4096], ["Ge", 0.6247, 0.1667, 0.9412], ["Ge", 0.385, 0.592, 0.8217], ["O", 0.4921, 0.8079, 0.9566], ["Ge", 0.2301, 0.5677, 0.5371], ["O", 0.4995, 0.2446, 0.9626], ["O", 0.0119, 0.1626, 0.5014], ["N", 0.308, 0.3716, 0.0046], ["Ge", 0.8527, 0.3591, 0.9291], ["O", 0.8984, 0.427, 0.8831], ["O", 0.5967, 0.566, 0.4102], ["Ge", 0.8004, 0.8864, 0.6237], ["Ge", 0.1617, 0.1215, 0.4813], ["O", 0.216, 0.5357, 0.5895], ["Ge", 0.4885, 0.3369, 0.8474], ["Ge", 0.5598, 0.5381, 0.6264], ["Ge", 0.0455, 0.9436, 0.8069], ["O", 0.7273, 0.1902, 0.4496], ["O", 0.4366, 0.9985, 0.8154], ["O", 0.7073, 0.9514, 0.5876], ["Ge", 0.3686, 0.8644, 0.9289], ["O", 0.9102, 0.988, 0.6409], ["O", 0.6722, 0.9913, 0.8448], ["Ge", 0.4109, 0.4085, 0.5118], ["O", 0.5691, 0.7476, 0.522], ["Ge", 0.1633, 0.8076, 0.7318], ["Ge", 0.6172, 0.1796, 0.7569], ["Ge", 0.4269, 0.6372, 0.7021], ["Ge", 0.1455, 0.8256, 0.4872], ["Ge", 0.6627, 0.0848, 0.562], ["O", 0.721, 0.2748, 0.9168], ["N", 0.8949, 0.8684, 0.7961], ["O", 0.2577, 0.6882, 0.8206], ["O", 0.4571, 0.6447, 0.6505], ["Ge", 0.6423, 0.5705, 0.854], ["O", 0.0947, 0.052, 0.4359], ["O", 0.4359, 0.4843, 0.7195], ["O", 0.5805, 0.6963, 0.7184], ["O", 0.7142, 0.095, 0.9772], ["O", 0.9461, 0.4988, 0.6147], ["N", 0.0864, 0.6184, 0.882], ["Ge", 0.1116, 0.0665, 0.6966], ["O", 0.4576, 0.1872, 0.8639], ["O", 0.7814, 0.6819, 0.7479], ["Ge", 0.1062, 0.4393, 0.7071], ["O", 0.4723, 0.2911, 0.5391], ["O", 0.1832, 0.7596, 0.4415], ["O", 0.059, 0.5501, 0.5383], ["O", 0.183, 0.5388, 0.9653], ["O", 0.0009, 0.095, 0.8143], ["O", 0.2515, 0.4339, 0.5064], ["N", 0.2511, 0.754, 0.9134], ["O", 0.4578, 0.2656, 0.6729], ["O", 0.7519, 0.7172, 0.45], ["O", 0.7828, 0.9514, 0.4846], ["O", 0.8717, 0.3558, 0.4194], ["O", 0.103, 0.8802, 0.8511], ["Ge", 0.4681, 0.273, 0.5914], ["O", 0.4831, 0.0995, 0.742], ["O", 0.5537, 0.0283, 0.4443], ["Ge", 0.5145, 0.028, 0.8638], ["O", 0.2594, 0.132, 0.6982], ["O", 0.0108, 0.0875, 0.7356], ["Ge", 0.5033, 0.5328, 0.9176], ["O", 0.0604, 0.1647, 0.6572], ["N", 0.4015, 0.6398, 0.4534], ["O", 0.1889, 0.4063, 0.7522], ["O", 0.0405, 0.7057, 0.7435], ["O", 0.4075, 0.5628, 0.5377], ["O", 0.133, 0.9053, 0.6909], ["Ge", 0.5405, 0.3775, 0.6981], ["Ge", 0.2988, 0.246, 0.6629], ["O", 0.2126, 0.38, 0.6701], ["O", 0.8663, 0.8901, 0.988], ["O", 0.5132, 0.4292, 0.4726], ["O", 0.8247, 0.613, 0.6708], ["Ge", 0.0707, 0.4643, 0.5854], ["O", 0.26, 0.1986, 0.7939], ["O", 0.6558, 0.6404, 0.9866], ["Ge", 0.9878, 0.1026, 0.6152], ["Ge", 0.8615, 0.8295, 0.464], ["Ge", 0.13, 0.6541, 0.9339], ["O", 0.6338, 0.4629, 0.6666], ["O", 0.9415, 0.5823, 0.8111], ["O", 0.4649, 0.4271, 0.6059]]}, "definitions": "The barrier for holes is the channel's valence edge less the insulator's, and that for electrons is the insulator's conduction edge less the channel's. By our own rule, the glass's valence edge passes over one filled level for every 20 anions, which in oxides usually puts it 0.2 to 0.7 eV under the highest, and with nitrogen can put it further. Its conduction edge passes over up to as many empty levels that are spread over fewer than ten atoms.", "notes_on_the_results": {"why_null": "Most of this design's stacks have no gap, so charge can cross their interfaces and pin the line-up. The mean barriers are left null, as are those of each stack with no gap."}, "run_times": ["r²SCAN and HSE06 on the channel's crystal in our DFT code (8 atoms): 26 s on 16 vCPUs (Intel Xeon).", "melt, quench and vibrations of the glass with PET-MAD, 6 runs (116 atoms): 1,190 to 2,680 s each on 4 vCPUs (AMD EPYC, Intel Xeon).", "r²SCAN relaxation of the glass in our DFT code, 6 runs (116 atoms): 173 to 667 s each on 16 vCPUs (AMD EPYC).", "levels of the glass in our DFT code, once with HSE06 and twice with dielectric-dependent PBE0, 6 runs (116 atoms): 464 to 934 s each on 16 vCPUs (AMD EPYC).", "melt and quench of the insulator on the channel with PET-MAD, 10 runs (231 atoms): 1,134 to 1,580 s each on 16 vCPUs (AMD EPYC).", "r²SCAN relaxation of the stack in our DFT code, 10 runs (231 atoms): 159 to 638 s each on 16 vCPUs (AMD EPYC, Intel Xeon)."]}